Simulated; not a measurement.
{"formula": "Cu5AgAu6", "space_group": "Immm", "property": "Bader charges", "method": {"name": "r²SCAN, with Bader's analysis of the density", "program": "our DFT code", "known_error": "In our tests on over 100 crystals, our DFT code's and VASP's mean charges of an element differed by 0.01 e in the median, and by about 0.3 e at most, in perchlorates, where our DFT code's match a calculation with all the electrons."}, "notes": ["A Bader charge is not an oxidation state: in a salt it's usually smaller, and in an alloy it also counts how the atoms share the space.", "Our own script averages the atoms' charges, and gives any maximum of the density on a bond between two like atoms of a non-metal or metalloid to those atoms.", "Electrons between the atoms, as in an electride, count as an atom's unless the density has a maximum there.", "The values leave out spin–orbit coupling."], "structure": {"cell": {"a": 4.061, "b": 7.316, "c": 12.136}, "sites": [["Cu", "2a", 0, 0, 0], ["Cu", "4i", 0, 0, 0.3374], ["Cu", "4j", 0.5, 0, 0.1739], ["Ag", "2d", 0.5, 0, 0.5], ["Au", "4h", 0, 0.269, 0.5], ["Au", "8l", 0, 0.2385, 0.1693]], "relaxed_in": "r²SCAN", "starting_structure": "a calculated one from the Alexandria database"}, "values": {"mean_charges_e": {"Cu": 0.36, "Ag": 0.18, "Au": -0.33}, "mean_basin_volumes_Å3": {"Cu": 11.2, "Ag": 15.0, "Au": 18.2}}, "ground_state": {"method": "r²SCAN", "program": "our DFT code", "energy_above_hull_meV_per_atom": 16, "magnetic_order": "none"}, "run_times": {"this_property": ["Our DFT code, r²SCAN single point with Bader charges (12 atoms, 480 k-points): 94 s on 4 vCPUs (Intel Xeon)."]}}